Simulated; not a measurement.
{"formula": "V4Cr", "space_group": "R-3m", "property": "electric field gradients and quadrupole couplings", "method": {"name": "r²SCAN", "program": "dft", "known_error": "In our tests on 74 crystals, none a known magnet or with a U, 83 quadrupole couplings lay typically 10% from the measured ones, but small ones can be far off, and in four salts with nearly degenerate d orbitals Fe's Mössbauer splittings were mostly 1.6 to 3 times too large."}, "notes": ["The gradients are for atoms at rest. Vzz is the tensor's principal value of largest size. A coupling is the size of eQVzz/h, for the isotope's tabulated quadrupole moment Q (Stone, IAEA, INDC(NDS)-0833, 2021). A site's number counts its element's sites in the structure's order.", "The gradients are those of the magnetic state, whose order, uneven filling of the orbitals or slight distortion can give a site a gradient or an asymmetry that the structure's symmetry forbids. Where it makes a site's atoms differ, the largest is given. An NQR line leaves out the hyperfine field of that order, which would split it.", "The remaining notes are on the crystal's structure and ground state.", "r²SCAN puts the magnetic metals Cr, Fe and Co too low in energy beside many of their compounds, so one that has been made can seem unstable, most of all where that element is among its competing phases."], "caution": "Some of these results are doubtful; see the notes after them.", "structure": {"cell": {"a": 4.199, "c": 12.702}, "sites": [["V", "6c", 0, 0, 0.1937], ["V", "6c", 0, 0, 0.398], ["Cr", "3a", 0, 0, 0]], "relaxed_in": "r²SCAN", "starting_structure": "a guess, made by putting other elements into another crystal's structure, and relaxing or resizing it with learned potentials"}, "values": {"sites": {"V1": {"Vzz_1e21_V_per_m2": -0.17, "asymmetry": 0.0, "Vzz_axis": "along c (along its bonds to Cr and V)", "isotope": "51V", "quadrupole_coupling_size_MHz": 0.218, "highest_NQR_line_MHz": 0.047}, "V2": {"Vzz_1e21_V_per_m2": 0.29, "asymmetry": 0.0, "Vzz_axis": "along c (towards a neighbouring V)", "isotope": "51V", "quadrupole_coupling_size_MHz": 0.36, "highest_NQR_line_MHz": 0.077}, "Cr": {"Vzz_1e21_V_per_m2": -0.01}}}, "ground_state": {"method": "r²SCAN", "program": "dft", "energy_above_hull_meV_per_atom": 17, "magnetic_order": "ferrimagnetic", "kind_of_order_is_decided_in_this_method": false}, "notes_on_the_results": {"notes": ["By Löwdin's projections, V1's d orbitals hold 4.03 electrons, and dxy + dx²−y² − (dxz + dyz)/2 − dz² is 0.00, with z along the axis of Vzz; V2's d orbitals hold 3.97 electrons, and dxy + dx²−y² − (dxz + dyz)/2 − dz² is −0.02, with z along the axis of Vzz. These counts move charge from anions to cations, so they compare only between sites with like neighbours, and to about 0.03 electron. A positive imbalance makes Vzz more positive, but uneven p orbitals, which aren't counted, often outweigh it.", "At Cr, a coarser mesh of k-points may change the gradient by up to a quarter, or by 0.04 × 10²¹ V/m² where it is small.", "At Cr the asymmetry comes out as 0.00, and 53Cr's coupling and highest NQR line as 0.036 and 0.018 MHz. Only Vzz is given as a value, and it shows only that the gradient is near zero, since in a metal so small a one may be mostly the k-mesh's noise.", "The remaining notes are on the crystal's structure and ground state.", "The magnetic order is undecided, since the lowest states are too close to rank with confidence. DFT often gives a metal weak moments that the real one lacks, so this one's may not be real."]}, "run_times": {"this_property": ["r²SCAN single point with electric field gradients, 2 runs (5 atoms, spin-polarised): 37 s (2,700 k-points) and 73 s (6,400 k-points) on 16 vCPUs (AMD EPYC).", "r²SCAN single point (5 atoms, 1,600 k-points, spin-polarised): 42 s on 4 vCPUs (AMD EPYC).", "Together these used 32 vCPU-minutes."]}}